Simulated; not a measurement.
{"formula": "ZrMnIr2", "space_group": "P4/mmm", "property": "plasma frequency and Fermi velocity", "method": {"name": "r²SCAN", "program": "The DFT code and BoltzTraP2 26.3.1", "known_error": "In our tests on 28 metals, its plasma frequencies missed the measured ones by 13% in the median and were mostly too high, most of all in the magnets Fe and FeSn, at 1.7 and 2.6 times the measured."}, "notes": ["BoltzTraP2 interpolated the bands from 293 irreducible k-points. The sums over the Fermi surface are at 300 K, without spin–orbit coupling, averaged over magnetic domains. The plasma frequency is Drude's, unscreened. All electrons are taken to have one mean free path λ, which isn't calculated. Correlations that make electrons heavier are left out.", "These are the figures of the magnetic order that is given, and can change much with that order.", "The remaining notes are on the crystal's structure and ground state.", "r²SCAN can give a metal moments that are too large, or that the real one lacks, and can choose the wrong order."], "values": {"plasma_frequency_eV": 4.38, "rms_fermi_velocity_1e5_m_per_s": 6.28, "resistivity_times_mean_free_path_1e-16_ohm_m2": 16.9, "lowest_plasma_frequency_eV": 4.07, "highest_plasma_frequency_eV": 4.94, "resistivity_times_mean_free_path_along_best_axis_1e-16_ohm_m2": 13.1, "resistivity_times_mean_free_path_along_worst_axis_1e-16_ohm_m2": 19.8}, "structure": {"cell": {"a": 4.192, "c": 3.596}, "sites": [["Zr", "1a", 0, 0, 0], ["Mn", "1c", 0.5, 0.5, 0], ["Ir", "2e", 0, 0.5, 0.5]], "relaxed_in": "r²SCAN", "starting_structure": "a calculated one from the Alexandria database"}, "ground_state": {"method": "r²SCAN", "program": "dft", "energy_above_hull_meV_per_atom": 0, "magnetic_order": "antiferromagnetic"}, "notes_on_the_results": {"notes": ["The plasma frequency is 4.07 eV in the ab plane and 4.94 along c, with a root mean square of 4.38. On their own k-mesh, these sums have 0.29 states per eV and atom at the Fermi level.", "The resistivity times λ is 19.8 × 10⁻¹⁶ Ω m² in the ab plane and 13.1 along c, with a harmonic mean of 16.9."]}, "run_times": {"this_property": ["r²SCAN single point with band energies, 3 runs (8 atoms, 700 k-points, spin-polarised): from 15 s (bands at 293 k-points) to 19 s (bands at 320 k-points) on 16 vCPUs (AMD EPYC), summing to 52 s.", "BoltzTraP2, band interpolation and Boltzmann transport, 2 runs (8 atoms, 12 bands): 19 s (293 irreducible k-points) and 20 s (115 irreducible k-points) on 4 vCPUs (AMD EPYC).", "Together these used 16 vCPU-minutes."]}}